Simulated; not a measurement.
{"formula": "CsRb2BP2", "space_group": "C2/c", "property": "effective masses", "method": {"name": "r²SCAN+rVV10 without spin–orbit coupling or phonons, as the bare bands' conductivity masses, averaged over each edge's carriers at 300 K", "program": "The DFT code and BoltzTraP2 26.3.1", "known_error": "In our tests against HSE06 with spin–orbit coupling, r²SCAN's mean masses were 8% off for the electrons of 12 semiconductors and 13% off for the holes of nine, which were mostly too light."}, "notes": ["A carrier's mass is the harmonic mean over directions.", "The distance to the next band is the least at one k-point, among the states within 0.1 eV of the edge.", "Coordinates of k are in the reciprocal axes of the conventional cell.", "The remaining notes are on the crystal's structure and ground state.", "The gap in r²SCAN+rVV10 is typically 20 to 30% too narrow, by our tests."], "values": {"electron_mass_mₑ": 0.56, "electron_masses_by_direction_mₑ": {"along b": 0.48, "at 8° from the normal to the ab plane": 0.55, "at 8° from a": 0.7}, "electron_density_of_states_mass_mₑ": 0.55, "effective_density_of_conduction_states_at_300_K_per_cm3": 1e+19, "conduction_bottom_at": "Γ", "distance_to_the_next_conduction_band_eV": 0.8, "hole_mass_mₑ": 2.1, "hole_masses_by_direction_mₑ": {"at 14° from [10−1]": 1.4, "at 15° from [101]": 2.1, "along b": 4.5}, "hole_density_of_states_mass_mₑ": 3.6, "effective_density_of_valence_states_at_300_K_per_cm3": 1.7e+20, "valence_top_at": "zone-boundary point k = (1, 0, 0)", "distance_to_the_next_valence_band_eV": 0.0}, "structure": {"cell": {"a": 9.771, "b": 9.043, "c": 9.609, "beta": 110.28}, "sites": [["Cs", "4e", 0, 0.1633, 0.25], ["Rb", "8f", 0.2107, 0.4498, 0.9836], ["B", "4e", 0, 0.7769, 0.25], ["P", "8f", 0.1198, 0.225, 0.6478]], "relaxed_in": "r²SCAN+rVV10", "starting_structure": "a calculated one, made by putting other elements into a structure from the Materials Project or the Crystallography Open Database and relaxing it with the learned potential PET-OMat"}, "ground_state": {"method": "r²SCAN+rVV10", "program": "dft", "energy_above_hull_meV_per_atom": 1, "magnetic_order": "none"}, "run_times": {"this_property": ["r²SCAN+rVV10 single point with band energies, 6 runs (12 atoms, 30 k-points): from 11 s (bands at 260 k-points) to 23 s (bands at 320 k-points) on 16 vCPUs, summing to 96 s.", "BoltzTraP2, band interpolation and Boltzmann transport (12 atoms, 6 bands, 614 irreducible k-points): 17 s on 4 vCPUs (AMD EPYC).", "Together these used 27 vCPU-minutes."]}}